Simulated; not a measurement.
{"formula": "PbZnBr4", "space_group": "I4_1/amd", "property": "effective masses", "method": {"name": "r²SCAN+rVV10 without spin–orbit coupling or phonons, as the bare bands' conductivity masses, averaged over each edge's carriers at 300 K", "program": "The DFT code and BoltzTraP2 26.3.1", "known_error": "Without spin–orbit coupling, masses in compounds of Tl, Pb, Bi, Po or At can be far off, and in our tests on two lead chalcogenides were about four times the measured ones or more."}, "notes": ["A carrier's mass is the harmonic mean over directions.", "The distance to the next band is the least at one k-point, among the states within 0.1 eV of the edge.", "Spin–orbit coupling on its heavy atoms can change the masses markedly.", "Coordinates of k are in the reciprocal axes of the conventional cell.", "The remaining notes are on the crystal's structure and ground state.", "Without spin–orbit coupling, the gap in r²SCAN+rVV10 of a halide of Tl or Pb is typically about 10% too narrow.", "With spin–orbit coupling a gap in r²SCAN+rVV10 is usually too narrow, so it needn't be nearer the real one than the gap without."], "values": {"electron_mass_mₑ": 0.66, "electron_masses_by_direction_mₑ": {"in the ab plane": 0.46, "along c": 4.6}, "electron_density_of_states_mass_mₑ": 3.0, "effective_density_of_conduction_states_at_300_K_per_cm3": 1.3e+20, "conduction_bottom_at": "near k = (0.44, 0.44, 0)", "distance_to_the_next_conduction_band_eV": 0.0, "hole_mass_mₑ": 1.1, "hole_masses_by_direction_mₑ": {"in the ab plane": 0.79, "along c": 10}, "hole_density_of_states_mass_mₑ": 3.4, "effective_density_of_valence_states_at_300_K_per_cm3": 1.6e+20, "valence_top_at": "near k = (0.44, 0.44, 0)", "distance_to_the_next_valence_band_eV": 0.0}, "structure": {"origin_choice": 2, "cell": {"a": 9.642, "c": 8.519}, "sites": [["Pb", "4a", 0, 0.75, 0.125], ["Zn", "4b", 0, 0.25, 0.375], ["Br", "16h", 0, 0.0635, 0.1895]], "relaxed_in": "r²SCAN+rVV10", "starting_structure": "a calculated one from the Alexandria database"}, "ground_state": {"method": "r²SCAN+rVV10", "program": "dft", "energy_above_hull_meV_per_atom": 58, "magnetic_order": "none"}, "run_times": {"this_property": ["r²SCAN+rVV10 single point with band energies (12 atoms, 3×3×3 k-mesh, bands at 18 k-points): 7 s on 4 vCPUs (Intel Xeon).", "r²SCAN+rVV10 single point with band energies, 5 runs (12 atoms, 3×3×3 k-mesh): from 10 s (bands at 108 k-points) to 30 s (bands at 320 k-points) on 16 vCPUs (Intel Xeon), summing to 98 s.", "BoltzTraP2, band interpolation and Boltzmann transport (12 atoms, 11 bands, 613 irreducible k-points): 12 s on 4 vCPUs (Intel Xeon).", "Together these used 27 vCPU-minutes."]}}